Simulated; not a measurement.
{"formula": "Rb4LiPu3O12", "space_group": "Fmm2", "property": "refractive index and optical absorption", "method": {"name": "r²SCAN by independent particles, moved to HSE06's gap, without excitons, local fields, phonons or spin–orbit coupling", "program": "dft", "known_error": "We have no test on magnets, and in our tests on 54 other crystals with direct gaps over 1.2 eV, it missed the refractive index measured below the gap by 3% on average."}, "notes": ["Spin–orbit coupling, which is left out, splits a partly filled f shell, and may change the gap and this spectrum markedly.", "The onsets share the error of HSE06's gap. We have no test on such magnets, and in our tests on four magnetic dioxides of actinides HSE06 missed the measured gap by 0.3 eV on average.", "The remaining notes are on the crystal's structure and ground state.", "A partly filled 5f shell has several states in r²SCAN, and a calculation can end in one that is up to 0.1 eV per atom above the lowest, with another gap and another ranking of the magnetic orders. An order of the 5f electrons can distort a crystal far more here than it really does: in our tests it strained a cubic one by 3.5%.", "r²SCAN puts the filled 5f levels of plutonium too high and the empty ones too low, so the real gap may be much wider than r²SCAN's, as it was by 1.5 to 2 eV in our tests of three dioxides.", "The ground state's band edges weren't searched for again with spin–orbit coupling, so its gap with that may be too wide. The ground state's two gaps alone don't show whether spin–orbit coupling has inverted the bands.", "With spin–orbit coupling a gap in r²SCAN is usually too narrow, unless the bands are inverted, so it needn't be nearer the real one than the gap without.", "r²SCAN can choose the wrong magnetic order, or give one to a crystal that really has none."], "caution": "Some of these results are doubtful; see the notes after them.", "values": {"refractive_index_at_long_wavelengths": 2.12, "electronic_permittivity": 4.48, "refractive_index_at_589_nm": 2.27, "refractive_index_at_589_nm_by_polarisation": {"along a": 2.36, "along b": 2.25, "along c": 2.21}, "birefringence_at_long_wavelengths": 0.055, "birefringence_at_589_nm": 0.145, "abbe_number": null, "onset_of_direct_absorption_at_1_per_μm_eV": 2.58, "onset_above_band_gap_eV": 0.28, "onset_of_direct_absorption_at_10_per_μm_eV": 2.64, "direct_absorption_at_589_nm_per_μm": 0, "efficiency_of_an_ideal_solar_cell_0.5_μm_thick_by_direct_absorption_percent": 10.5}, "structure": {"cell": {"a": 8.575, "b": 12.181, "c": 12.207}, "sites": [["Rb", "8b", 0.25, 0.25, 0], ["Rb", "8d", 0.2405, 0, 0.2404], ["Li", "4a", 0, 0, 0.9529], ["Pu", "4a", 0, 0, 0.4963], ["Pu", "8c", 0, 0.2456, 0.7505], ["O", "8b", 0.25, 0.25, 0.2511], ["O", "8c", 0, 0.1198, 0.6183], ["O", "8c", 0, 0.1225, 0.3773], ["O", "8c", 0, 0.1343, 0.8562], ["O", "8c", 0, 0.1466, 0.1457], ["O", "8d", 0.2179, 0, 0.4951]], "relaxed_in": "r²SCAN", "starting_structure": "a calculated one from the Alexandria database"}, "ground_state": {"method": "r²SCAN", "program": "dft", "energy_above_hull_meV_per_atom": 0, "magnetic_order": "antiferromagnetic", "kind_of_order_is_decided_in_this_method": false}, "notes_on_the_results": {"notes": ["Every transition is moved up by 1.82 eV, which makes the least direct gap 2.47 eV, as in HSE06. The band gap in HSE06 is 2.30 eV, and without phonons nothing is absorbed between the two. The calculated cell, of 40 atoms, is nearly 8 copies of a smaller one, whose bands it folds together, so the least direct gap here may be an indirect gap of that smaller cell.", "The transition across r²SCAN's least direct gap is forbidden or nearly so: its Kane energy 2|p|²/m is under 0.01 eV. No transition at that point up to 3.0 eV higher has a mean Kane energy of 1 eV.", "Some polarisation reaches 1 per μm at 2.51 eV, and at 2.65 eV all of them do, a spread of 0.14 eV. By axis, it is first reached at 2.58 eV along a, 2.51 eV along b and 2.65 eV along c.", "Up to 9 eV, the mean ε₂, smoothed by 0.1 eV, has 5 peaks, of which the lowest in energy and the most prominent are 2.0 at 2.7 eV, 3.0 at 4.4 eV, 3.4 at 6.4 eV and 3.9 at 7.3 eV.", "The mean index rises by 0.3221 from 656 to 486 nm, for an Abbe number of 4.0, which doesn't count, since the crystal absorbs at or near those wavelengths.", "Sunlight (AM1.5G) offers 8.9 mA/cm² above the band gap of 2.30 eV, of which a film 500 nm thick on a mirror, with no reflection at its front, absorbs 5.7 by direct transitions. With only the radiative loss of a perfect absorber with that gap, a film's efficiency would be 10.5%. That is as uncertain as the absorption near the edge.", "The shift exceeds the gap that it corrects, so the strength of the absorption near the edge is uncertain. Where that absorption is strong, the index is uncertain too, even at long wavelengths. In a magnet one shift for all transitions is crude, and those within an ion's own shell, which colour many such crystals, are missing. With Pu, spin–orbit coupling could lower the edge by anything from almost nothing to about 1.2 eV, and no value from this spectrum is corrected for that. If p, d or f levels of Pu form a band edge, spin–orbit coupling mixes them, which can brighten a weak or forbidden transition, though not one that parity forbids, and can shrink the spread between polarisations. r²SCAN misplaces the f levels of Pu, so the transitions from or to them are unreliable.", "The remaining notes are on the crystal's structure and ground state.", "The crystal's relaxation began in space group Im-3m with 20 atoms in the primitive cell, and didn't keep that symmetry.", "The ground state's moments on plutonium are the spins alone, without the orbital moments that spin–orbit coupling brings. The real moments on plutonium, and their order, may be quite different, or they may vanish.", "Against the structure on which the magnetic orders were first compared, the lowest one's relaxation shifts atoms by up to 0.52 Å."]}, "run_times": {"this_property": ["HSE06 single point with band energies, 2 runs (40 atoms, 16 k-points, bands at 3 k-points, spin-polarised): 14 to 16 min each on 32 vCPUs.", "PBEsol+U single point, 2 runs (40 atoms, 4 k-points, spin-polarised): 30 to 45 s each on 4 vCPUs (AMD EPYC).", "PBEsol+U search for the lowest filling of the orbitals (40 atoms, 4 k-points, spin-polarised, light settings): 3.8 min on 4 vCPUs (AMD EPYC).", "r²SCAN single point with independent-particle optics, 2 runs (40 atoms, 128 k-points, spin-polarised): 4.3 min (1 k-point for the optics, 125 empty bands) and 84 min (203 empty bands, k·p interpolation between the k-points) on 16 vCPUs (AMD EPYC).", "Together these used 40 vCPU-hours."]}}